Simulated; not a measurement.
{"material": "amorphous Si₇₅B₂₅ oxynitride with 65% N", "nominal_atomic_percent": {"B": 10.35, "N": 38.09, "O": 20.51, "Si": 31.05}, "how_its_cells_were_made": "The learned potential PET-MAD-S 1.6 cooled 6 melts of about 100 atoms (starting temperature 3900 to 4200 K) at 110 to 120 K/ps, with its pressure corrected to DFT's, to 45% of their starting temperature, and then to 300 K in a few ps. VASP, in r²SCAN+rVV10 without spin, then relaxed each glass's atoms and volume at 0 K. Springs kept the hot anions from pairing. So fast a quench leaves more disorder than a real glass has, and the composition may really crystallise or unmix.", "caution": "Some of these results are doubtful; see the notes after them.", "cell": "Number 3 of 6. One cell's values scatter about the glass's.", "atoms_in_the_cell": {"B": 10, "N": 38, "O": 20, "Si": 31}, "structure": {"method": "A learned potential's quench, last relaxed in r²SCAN+rVV10 by our DFT code.", "cubic_cell_side_angstrom": 10.66, "positions_angstrom": {"B": [[3.56, 7.88, 8.37], [1.87, 0.85, 8.04], [5.33, 1.23, 5.72], [4.57, 8.4, 10.54], [6.52, 9.87, 9.3], [0.76, 4.69, 5.91], [8.78, 10.3, 4.73], [10.08, 10.43, 0.22], [2.97, 5.16, 5.31], [5.98, 8.56, 0.94]], "N": [[8.19, 5.42, 7.2], [9.87, 6.69, 0.71], [8.94, 1.06, 4.67], [6.17, 5.81, 3.81], [3.69, 10.56, 3.08], [1.13, 3.29, 0.35], [8.12, 3.41, 3.55], [6.3, 0.62, 9.54], [2.07, 4.29, 5.55], [2.7, 7.17, 7.52], [4.57, 8.82, 7.79], [3.72, 6.32, 5.16], [7.18, 3.22, 8.55], [3.54, 7.76, 9.81], [1.8, 4.88, 9.23], [7.21, 9.33, 8.16], [9.86, 9.69, 3.96], [10.18, 4.45, 5.18], [9.18, 7.2, 5.23], [0.91, 7.53, 9.45], [1.29, 0.29, 4.92], [8.15, 5.21, 9.99], [4.05, 0.59, 5.75], [10.65, 2.26, 2.98], [6.3, 7.47, 6.03], [10.36, 4.82, 2.35], [10.43, 0.92, 0.61], [9.06, 3.37, 0.61], [5.99, 1.51, 4.43], [1.65, 2.04, 8.45], [2.18, 10.27, 7.48], [10.12, 9.83, 7.23], [4.58, 8.42, 1.39], [7.88, 9.7, 5.66], [0.39, 5.7, 6.98], [7.88, 5.65, 2.1], [5.8, 9.04, 10.25], [1.1, 8.23, 5.54]], "O": [[7.58, 3.0, 6.01], [7.01, 7.85, 1.34], [5.71, 4.78, 6.37], [4.79, 2.51, 0.02], [5.8, 1.42, 6.99], [0.51, 7.38, 3.15], [7.31, 8.21, 3.65], [5.98, 3.85, 1.89], [9.69, 9.25, 10.51], [3.4, 9.03, 5.45], [3.54, 4.57, 0.97], [8.29, 0.96, 7.77], [8.98, 7.42, 8.81], [5.9, 0.78, 1.7], [1.78, 6.28, 1.03], [4.04, 2.44, 2.6], [6.35, 6.81, 8.62], [2.05, 8.95, 1.11], [10.01, 3.4, 8.78], [3.8, 0.14, 0.36]], "Si": [[10.49, 2.49, 1.21], [9.98, 7.71, 10.04], [4.55, 3.39, 1.36], [3.48, 9.72, 1.56], [1.37, 6.26, 8.27], [5.51, 6.08, 5.36], [8.5, 10.1, 7.25], [7.66, 2.18, 4.62], [6.87, 1.59, 8.21], [7.1, 4.11, 7.03], [8.59, 3.62, 9.6], [9.51, 5.76, 6.16], [10.46, 8.12, 4.43], [7.67, 8.08, 5.21], [5.22, 0.96, 0.18], [0.82, 9.81, 6.38], [2.92, 10.62, 4.58], [0.26, 6.32, 1.98], [3.76, 9.98, 6.86], [2.09, 4.69, 0.27], [6.14, 8.1, 7.63], [5.0, 1.16, 3.01], [0.92, 3.3, 9.24], [2.64, 7.56, 5.84], [8.96, 5.15, 0.9], [2.07, 7.71, 0.02], [10.51, 0.77, 3.95], [6.99, 4.51, 2.94], [7.89, 6.23, 8.71], [9.89, 3.77, 3.6], [7.05, 6.94, 2.71]]}}, "density": {"method": "The volume that VASP's r²SCAN+rVV10 gave after the learned potential's quench.", "known_error": "It was 4% from the measured density (root mean square) in 45 oxide glasses and dense films.", "g_per_cm3": 2.51}, "thermal_conductivity": {"method": "Calculated by the harmonic theory of Allen and Feldman, in r²SCAN+rVV10 without spin, by our plane-wave PAW DFT code. That relaxed the cell's atoms again at its volume, to 0.003 eV/Å, and found its force constants by perturbation theory, at 500 eV and Γ. They were interpolated to 4×4×4 wavevectors, with the long-ranged forces of the Born charges. A mode's diffusivity sums its couplings to the others by the heat flux, and we gave that sum's delta function a Gaussian's standard deviation of 1.9 meV, which is four spacings of the lower half of the modes. The modes have Bose–Einstein statistics, and the structure is frozen at every temperature. Anharmonicity, the long free paths of sound waves, any electrons' heat and a film's interfaces are left out.", "known_error": "It usually reads low, and it failed its check on films. For about 55 bulk oxide glasses at room temperature, it gave a median 0.8 of the measured value, and 0.65 to 1.1 for eight in ten. About a quarter of those were measured as diffusivities, which we multiplied by our own heat capacities. For 19 oxide and nitride films the median was 0.8 too, but that range was 0.5 to 1.6, and it predicted the changes between one laboratory's films no better than assuming none. In–Zn and In–Ga–Zn oxides read 0.45 to 0.75, and no oxide of Hf or Zr could be checked. Other temperatures are nearly unchecked, and the cold values can be much lower still, as Si₃N₄'s was at 100 K.", "at_300_k_w_per_m_k": 1.03, "along_x_y_and_z_at_300_k_w_per_m_k": [0.94, 1.06, 1.1], "by_temperature_w_per_m_k": {"100 K": 0.388, "150 K": 0.615, "200 K": 0.794, "250 K": 0.931, "300 K": 1.03, "400 K": 1.18, "500 K": 1.26, "600 K": 1.32}}, "dielectric_response": {"method": "Perturbation theory in r²SCAN+rVV10 by our DFT code, on a shifted 2×2×2 mesh, with the ions' part from the harmonic modes at Γ. One soft mode can dominate that part in a cell.", "known_error": "These weren't themselves checked against measurements. In 356 oxide cells both constants were a median 2% above those of a method in VASP, whose static constant erred by about 25% against measured oxides. That one was 1.6 to 1.8 times too high for five of nine films with much La or Zr, and only 0.4 to 0.6 of the four highest measured constants, those of Nb₂O₅, SrTa₂O₆, LaLuO₃ and a bismuth borate.", "electronic_dielectric_constant": 3.19, "static_dielectric_constant": 5.9, "mean_born_charges_e": {"B": 1.86, "N": -2.17, "O": -1.85, "Si": 3.25}}, "notes_on_the_results": {"caution": ["In this cell, as last relaxed in r²SCAN+rVV10 by our DFT code, boron has only two neighbours within 2 Å at 3 of 10 sites. The learned potential's fast quench often leaves such atoms, which a real glass needn't have. In r²SCAN+rVV10, cells with them typically have a harmonic mode at 1,800 to 2,100 cm⁻¹, which cells without them lack."]}, "run_times": ["r²SCAN+rVV10 relaxation, perturbation theory with a field and Allen–Feldman sums in our DFT code (99 atoms): 444 s on 16 vCPUs (AMD EPYC)."]}